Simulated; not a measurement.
{"formula": "ScHf5Rh6", "space_group": "Cmmm", "property": "electric field gradients and quadrupole couplings", "method": {"name": "r²SCAN", "program": "dft", "known_error": "In our tests on 74 crystals, 83 quadrupole couplings of various elements lay typically 10% from the measured ones, and within 25% four times in five, though small ones can be far off."}, "notes": ["Spin–orbit coupling is left out, which can move the gradients at and beside Hf. In our tests it moved some heavy elements' by next to nothing, and Bi's in Bi₂Se₃ by over half."], "caution": "Some of these results are doubtful; see the notes after them.", "structure": {"cell": {"a": 4.551, "b": 13.654, "c": 6.621}, "sites": [["Sc", "2a", 0, 0, 0], ["Hf", "2d", 0, 0, 0.5], ["Hf", "4i", 0, 0.3347, 0], ["Hf", "4j", 0, 0.3336, 0.5], ["Rh", "4l", 0, 0.5, 0.254], ["Rh", "8n", 0, 0.1686, 0.2503]], "relaxed_in": "r²SCAN", "starting_structure": "a calculated one from the Alexandria database"}, "values": {"sites": null}, "ground_state": {"method": "r²SCAN", "program": "dft", "energy_above_hull_meV_per_atom": 53, "magnetic_order": "none"}, "notes_on_the_results": {"notes": ["The gradients are for atoms at rest. Vzz is the tensor's principal value of largest size, in 10²¹ V/m², and η its asymmetry. C_Q is the size of eQVzz/h, for ⁴⁵Sc, which has spin 7/2 and Q = −220 mb (Stone, IAEA, INDC(NDS)-0833, 2021). A site's number counts its element's sites in the structure's order. None is given as a value, since a gradient at Sc didn't settle.", "The gradient at Sc didn't settle, since its Vzz of about −0.23 changes by 0.08 on a coarser mesh of k-points.", "Vzz at other sites: Hf1 −2.47, Hf2 −2.66, Hf3 −2.01 (with η = 1.00, so of unsure sign), Rh1 −0.04, Rh2 +0.46. Vzz at Rh is unsure, since it changes much with the k-points.", "At another element's site that isn't called unsure, a coarser mesh of k-points may change the gradient by up to a quarter, or by 0.04 × 10²¹ V/m² where it is small."]}, "run_times": {"this_property": ["r²SCAN single point with electric field gradients (12 atoms, 900 k-points): 38 s on 16 vCPUs (Intel Xeon).", "r²SCAN single point with electric field gradients (12 atoms, 432 k-points): 41 s on 4 vCPUs (AMD EPYC).", "Together these used 13 vCPU-minutes."]}}